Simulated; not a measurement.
{"material": "amorphous Si₇₄Ge₁₀Al₈Zn₈ oxide", "family": "silicate glasses and oxynitrides", "design": {"base": "Si", "second": "Ge", "second_percent": 10, "third": "Zn", "third_percent": 8, "fourth": "Al", "fourth_percent": 8, "nitrogen": 0}, "nominal_atomic_percent": {"Al": 2.78, "Ge": 3.47, "O": 65.28, "Si": 25.69, "Zn": 2.78}, "method": "One cell of this glass, which learned potentials quenched from the melt and DFT then relaxed. One cell's values scatter about the glass's. Springs kept the hot anions from pairing. So fast a quench leaves more disorder than a real glass has, and the composition may really crystallise or unmix. VASP then calculated the cells in r²SCAN+rVV10 at one k-point, without spin. A cell counts as relaxed if no force is over 0.15 eV/Å. A learned potential proposes how the ions follow a strain or a field, and directions in which it slides are pinned. That can leave one cell's modulus a fifth too high. The moduli are Voigt's averages, an upper bound. Neighbours are counted within 1.32 times the cation's usual distance to its three nearest anions, and their means are over the cations. The mean bond length averages each kind of bond's median. The formation energy is from the elements' crystals and molecules, whose runs had their own cutoff and k-meshes, with no correction. The electrons' responses are plain r²SCAN's. The spectrum is of independent electrons on a finer mesh, with the empty bands raised by HSE06's shift. Tauc's line is fitted where α is 30,000 to 200,000 per cm, and no gap is given where it ends well below the cells' lowest transitions. The index is at 633 nm, from ε∞ in a finite field, with that spectrum's dispersion.", "check_against_measurements": {"summary": "Against measurements on dense films and bulk glasses of oxides and oxynitrides, this method's mean error, and its root-mean-square error in a change, were: density 1% low and 5% (45 cases); Young's modulus 18% low and 21% (29 cases); index 1% high and 3% (34 cases); dielectric constant κ 3% low and 37% (76 cases); Tauc gap 13% low and 23% (31 cases, and 1 with no value). Over amorphous materials of all sorts, they were 1% high and 2% for 50 bond lengths, and 1% high and 13% for 53 coordination numbers. No formation energy or thermal conductivity was compared.", "properties": {"density": {"bar": "met", "least_change_taken_as_resolved": "12%"}, "Young's modulus": {"bar": "missed, with an error in a change of 21% (23% among films), against a bar of 11% and 64% for predicting no change", "least_change_taken_as_resolved": "26%"}, "refractive index": {"bar": "missed, with an error in a change of 4.1% among films, against a bar of 3.5% and 19% for predicting no change", "least_change_taken_as_resolved": "7%"}, "dielectric constant κ": {"bar": "missed, with an error in a change of 37% (45% among films), against a bar of 15% and 90% for predicting no change", "least_change_taken_as_resolved": "57%"}, "Tauc gap": {"bar": "missed, with an error in a change of 23%, against a bar of 9% and 39% for predicting no change", "least_change_taken_as_resolved": "26%"}, "mean bond length": {"bar": "missed, with an error in a change of 2.7% among films, against a bar of 2% and 22% for predicting no change", "least_change_taken_as_resolved": "4%"}, "mean coordination number": {"bar": "missed, with an error in a change of 13% (15% among films), against a bar of 10% and 69% for predicting no change", "least_change_taken_as_resolved": "17%"}}}, "atoms_in_the_cell": {"Al": 2, "Ge": 4, "O": 66, "Si": 26, "Zn": 3}, "density_g_per_cm3": 2.498, "youngs_modulus_gpa": 55.203, "mean_coordination": 3.943, "mean_bond_length_angstrom": 1.665, "formation_energy_ev_per_atom": -2.725, "static_dielectric_constant": 4.227, "refractive_index": 1.492, "tauc_gap_ev": 6.372, "bulk_modulus_gpa": 35.871, "shear_modulus_gpa": 22.197, "electronic_dielectric_constant": 2.2, "hse06_gap_between_levels_at_gamma_ev": 5.829, "failures": [], "structure_from_the_learned_potential": {"cubic_cell_side_angstrom": 11.6, "positions_angstrom": {"Al": [[0.256, 0.986, 9.129], [7.659, 4.019, 8.794]], "Ge": [[5.051, 5.382, 1.121], [1.799, 3.407, 8.497], [1.239, 5.614, 4.378], [1.136, 10.368, 3.337]], "O": [[1.422, 1.436, 0.27], [2.396, 4.646, 5.202], [7.511, 9.285, 5.115], [1.896, 7.585, 1.176], [1.87, 11.217, 2.017], [6.058, 9.46, 7.342], [5.508, 6.56, 11.489], [1.286, 8.48, 9.153], [0.207, 9.074, 11.53], [9.376, 4.399, 9.193], [6.464, 0.751, 1.267], [7.428, 5.481, 9.892], [7.338, 4.617, 4.556], [0.444, 4.559, 3.238], [7.047, 7.173, 6.521], [11.019, 2.234, 3.973], [6.243, 2.512, 5.576], [10.098, 2.829, 7.306], [0.207, 6.517, 5.457], [4.493, 2.243, 9.993], [9.947, 5.382, 6.865], [7.038, 7.041, 3.779], [3.934, 8.493, 2.657], [8.166, 8.493, 8.529], [7.056, 2.647, 9.579], [8.894, 5.604, 2.539], [10.488, 7.944, 7.26], [6.248, 11.532, 5.68], [4.41, 3.981, 0.333], [9.999, 0.666, 5.833], [2.471, 3.891, 10.066], [10.384, 9.441, 9.457], [1.4, 1.782, 8.114], [4.961, 4.838, 5.823], [8.155, 10.804, 11.567], [9.309, 0.264, 3.304], [0.415, 4.503, 8.239], [9.893, 4.946, 0.029], [7.164, 4.332, 7.209], [2.502, 9.924, 4.322], [10.179, 0.522, 8.513], [10.381, 0.596, 0.203], [9.934, 6.804, 9.517], [9.271, 7.234, 5.078], [5.294, 10.47, 0.48], [0.205, 9.101, 2.601], [3.84, 1.131, 1.354], [11.368, 2.316, 10.194], [0.738, 11.054, 9.797], [3.171, 3.832, 7.499], [3.769, 5.929, 2.112], [7.951, 1.262, 7.253], [4.722, 10.968, 3.066], [0.143, 11.318, 4.336], [5.481, 1.297, 7.814], [4.893, 9.322, 5.038], [11.167, 2.84, 1.403], [5.83, 7.334, 8.932], [3.195, 6.477, 6.99], [10.888, 7.016, 1.464], [4.943, 4.882, 9.542], [6.4, 4.989, 2.112], [1.771, 2.239, 2.722], [6.282, 0.238, 10.07], [8.557, 6.858, 0.098], [2.036, 6.985, 3.691]], "Si": [[5.842, 1.624, 9.355], [4.996, 0.038, 1.633], [4.054, 3.746, 10.367], [7.419, 5.546, 3.235], [10.384, 6.754, 6.144], [0.31, 2.981, 2.852], [6.415, 4.116, 5.811], [0.405, 9.508, 9.975], [9.072, 5.778, 10.449], [3.448, 4.999, 6.408], [6.618, 11.308, 11.548], [7.718, 7.678, 5.105], [4.001, 9.682, 3.753], [6.175, 9.944, 5.786], [2.243, 1.137, 1.612], [11.441, 1.857, 0.124], [5.882, 6.123, 9.987], [0.386, 8.19, 1.263], [10.465, 0.721, 4.288], [10.447, 4.27, 7.927], [6.483, 1.261, 6.552], [9.735, 8.158, 8.679], [2.925, 7.26, 2.382], [6.755, 8.091, 7.839], [9.556, 1.307, 7.215], [9.573, 6.127, 1.159]], "Zn": [[9.072, 0.078, 1.527], [2.149, 7.447, 8.019], [9.558, 11.24, 10.233]]}}, "structure_relaxed_by_dft": {"cubic_cell_side_angstrom": 11.565, "positions_angstrom": {"Al": [[0.249, 0.983, 9.078], [7.632, 3.993, 8.784]], "Ge": [[5.039, 5.347, 1.139], [1.797, 3.4, 8.456], [1.239, 5.608, 4.359], [1.138, 10.35, 3.334]], "O": [[1.421, 1.452, 0.252], [2.402, 4.628, 5.163], [7.503, 9.269, 5.099], [1.91, 7.568, 1.153], [1.857, 11.193, 2.001], [6.051, 9.438, 7.329], [5.485, 6.536, 11.473], [1.266, 8.419, 9.152], [0.198, 9.079, 11.515], [9.348, 4.377, 9.171], [6.457, 0.748, 1.251], [7.406, 5.46, 9.873], [7.352, 4.608, 4.56], [0.422, 4.563, 3.223], [7.036, 7.149, 6.494], [10.967, 2.236, 3.961], [6.212, 2.512, 5.546], [10.065, 2.823, 7.272], [0.222, 6.491, 5.467], [4.468, 2.211, 9.99], [9.892, 5.381, 6.851], [7.013, 7.02, 3.753], [3.929, 8.485, 2.64], [8.136, 8.447, 8.528], [7.024, 2.63, 9.577], [8.889, 5.58, 2.539], [10.452, 7.937, 7.233], [6.218, 11.503, 5.658], [4.371, 3.953, 0.359], [9.939, 0.659, 5.81], [2.45, 3.876, 10.035], [10.349, 9.414, 9.439], [1.387, 1.778, 8.056], [4.961, 4.852, 5.786], [8.134, 10.735, 11.531], [9.275, 0.252, 3.277], [0.418, 4.503, 8.188], [9.867, 4.916, 0.034], [7.135, 4.309, 7.205], [2.506, 9.915, 4.32], [10.136, 0.518, 8.485], [10.349, 0.6, 0.176], [9.926, 6.771, 9.488], [9.255, 7.217, 5.041], [5.261, 10.432, 0.486], [0.218, 9.068, 2.609], [3.833, 1.144, 1.355], [11.332, 2.325, 10.136], [0.743, 11.027, 9.751], [3.18, 3.825, 7.467], [3.768, 5.908, 2.138], [7.906, 1.269, 7.242], [4.726, 10.953, 3.074], [0.145, 11.299, 4.334], [5.441, 1.307, 7.792], [4.89, 9.27, 5.025], [11.121, 2.836, 1.39], [5.799, 7.296, 8.902], [3.185, 6.469, 6.949], [10.88, 6.986, 1.453], [4.926, 4.845, 9.532], [6.399, 4.944, 2.111], [1.755, 2.243, 2.714], [6.269, 0.212, 10.031], [8.546, 6.844, 0.1], [2.02, 6.992, 3.678]], "Si": [[5.814, 1.603, 9.337], [4.986, 0.05, 1.633], [4.028, 3.716, 10.356], [7.415, 5.52, 3.229], [10.352, 6.742, 6.123], [0.294, 2.985, 2.841], [6.405, 4.112, 5.794], [0.407, 9.485, 9.956], [9.051, 5.751, 10.418], [3.449, 4.987, 6.371], [6.597, 11.246, 11.511], [7.701, 7.659, 5.075], [4.002, 9.661, 3.748], [6.161, 9.916, 5.771], [2.235, 1.15, 1.6], [11.403, 1.868, 0.104], [5.857, 6.096, 9.97], [0.399, 8.17, 1.263], [10.42, 0.722, 4.273], [10.411, 4.263, 7.898], [6.444, 1.267, 6.53], [9.71, 8.128, 8.66], [2.924, 7.248, 2.374], [6.733, 8.058, 7.818], [9.509, 1.306, 7.191], [9.561, 6.102, 1.16]], "Zn": [[9.057, 0.069, 1.501], [2.121, 7.405, 7.995], [9.524, 11.184, 10.191]]}}, "run_times": ["melt and quench on the learned potential PET-MAD-S 1.6 (with VASP's single points, to correct its pressure), 6 runs (98 to 103 atoms): 6,762 to 8,272 s each on 4 vCPUs (AMD EPYC).", "r²SCAN+rVV10 relaxation in VASP, 6 runs (98 to 103 atoms): 562 to 30,652 s each on 16 vCPUs (AMD EPYC).", "r²SCAN response to a field in VASP, 4 runs (101 to 103 atoms): 1,486 to 2,497 s each on 16 vCPUs (AMD EPYC, Intel Xeon).", "r²SCAN response to a field in VASP (again, by damped steps, as the Born charges had missed their sum rule), 2 runs (101 atoms): 1,564 to 4,470 s each on 16 vCPUs (AMD EPYC, Intel Xeon).", "r²SCAN+rVV10 force constants in VASP, 4 runs (101 to 103 atoms): 1,077 to 1,777 s each on 16 vCPUs (AMD EPYC, Intel Xeon).", "r²SCAN+rVV10 elastic constants in VASP, 6 runs (98 to 103 atoms): 1,974 to 3,088 s each on 16 vCPUs (AMD EPYC).", "HSE06 levels in VASP, 4 runs (101 to 103 atoms): 227 to 268 s each on 16 vCPUs (AMD EPYC).", "r²SCAN optical spectrum in VASP, 4 runs (101 to 103 atoms): 548 to 985 s each on 16 vCPUs (AMD EPYC, Intel Xeon)."]}